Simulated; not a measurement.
{"formula": "Tl3Ca2US6", "space_group": "C2/m", "property": "magnetic ground state among collinear orders", "method": {"name": "r²SCAN+rVV10", "program": "dft", "known_error": "On compounds of Ce, Yb and the actinides in our tests, it told rightly whether a magnet has a net moment or is an antiferromagnet in 29 of 41, and gave moments to 30 of 43 that have no magnetic order. Its competing phases and elements may have used any of our builds. Put on one zero, their energies agreed within 0.13 meV per atom in nine of ten, but about one magnetic run in fifty ended in another state."}, "notes": ["The moments are spins alone, and a site's is that within a sphere whose radius is about 0.4 of its atom's shortest bond.", "A label such as S1 counts that element's sites, in the structure's order.", "The values with spin–orbit coupling rest on a further run, with no atom moved and the spins started along c. All the others leave it out. A small change in an actinide's spin doesn't show that the coupling matters little.", "A partly filled 5f shell has several states in r²SCAN, and a calculation can end in one that is up to 0.1 eV per atom above the lowest, with another gap and another ranking of the magnetic orders.", "The moments on uranium are the spins alone, without the orbital moment, which opposes the spin and is usually as large or larger. The real moments on uranium, and their order, may be quite different, or they may vanish.", "r²SCAN puts the filled 5f levels of uranium too high and the empty ones too low, so the real gap may be much wider than r²SCAN's.", "With spin–orbit coupling a gap in r²SCAN+rVV10 is usually too narrow, so it needn't be nearer the real one than the gap without."], "caution": "Some of these results are doubtful; see the notes after them.", "structure": {"cell": {"a": 6.997, "b": 12.076, "c": 7.736, "beta": 107.25}, "sites": [["Tl", "2a", 0, 0, 0], ["Tl", "4g", 0, 0.3295, 0], ["Ca", "4h", 0, 0.166, 0.5], ["U", "2d", 0, 0.5, 0.5], ["S", "4i", 0.2585, 0, 0.7073], ["S", "8j", 0.2218, 0.3449, 0.6993]], "relaxed_in": "r²SCAN+rVV10", "starting_structure": "a calculated one from the Alexandria database"}, "values": {"magnetic_order": "antiferromagnetic", "kind_of_order_is_decided_in_this_method": true, "net_moment_μB_per_formula_unit": 0.0, "site_moments_μB": {"U": [1.22, -1.22], "S1": [0.04, -0.04], "S2": [0.05, -0.05]}, "with_spin_orbit": {"sizes_of_spin_moments_μB": {"U": 1.11}}, "without_it_on_the_same_k_points": {"sizes_of_spin_moments_μB": {"U": 1.22}}, "list_of_orders": [{"order": "the ground state's order (spins opposed in none of the U–U pairs at 6.98 Å and all at 7.74 Å)", "energy_meV_per_magnetic_atom": -2.7}, {"order": "spins opposed in half of the U–U pairs at 6.98 Å and none at 7.74 Å", "energy_meV_per_magnetic_atom": -2.2}, {"order": "spins opposed in all of the U–U pairs at 6.98 Å and all at 7.74 Å", "energy_meV_per_magnetic_atom": -1.3}, {"order": "spins opposed in half of the U–U pairs at 6.98 Å and all at 7.74 Å", "energy_meV_per_magnetic_atom": -0.6}, {"order": "parallel spins", "energy_meV_per_magnetic_atom": 0}]}, "ground_state": {"method": "r²SCAN+rVV10", "program": "dft", "energy_above_hull_meV_per_atom": 0}, "notes_on_the_results": {"notes": ["By their coarse meshes of k-points, the list's energies can be several meV off.", "Spins are parallel out to 7.00 Å, and opposed in all of the U–U pairs at 7.74 Å and in all at 8.76 Å. The spins form alternating (001) layers, 7.4 Å apart. With its spins parallel, the net moment is 1.00 μB per formula unit, which counts the spin outside the spheres too.", "This is the lowest state found from seven collinear starts. The list's distances and energies, per U, are from rougher runs with fewer k-points, on the structure relaxed from parallel spins. With the full k-points, and relaxed only where that promised a gain, this state lies 2.7 meV per U below parallel spins. Relaxing this order promised next to no gain, so its structure is the one to which the parallel start relaxed. The list leaves out further states, from −0.5 up."]}}